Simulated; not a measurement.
{"formula": "MgHg2CdTe4", "space_group": "I-42m", "property": "large polarons", "method": {"name": "r²SCAN+rVV10, by Fröhlich's model and Feynman's solution of it, from the band masses, the Born charges and the vibrations at Γ, with the response to a field in r²SCAN", "program": "dft", "known_error": "In our tests on six simple semiconductors and halides, the electrons' coupling lay within 20% of the value that follows from measurements in five (listed by Devreese, arXiv:cond-mat/0004497) and was half of it in CuCl (whose measured phonon we took from memory), and holes, edges of d or f bands and compounds of Pb, Bi or Po weren't tested."}, "notes": ["Spin–orbit coupling is left out. Where the edge is made of the p, d or f levels of Hg or Te, it can change a mass severalfold, and the other values change with the mass.", "Masses are in electron masses, at the polar phonons' energy from each band edge, and α is the Fröhlich coupling. The model leaves out short-range forces, which can trap a carrier whatever its α.", "The remaining notes are on the crystal's structure and ground state.", "The ground state's two gaps alone don't show whether spin–orbit coupling has inverted the bands.", "Without spin–orbit coupling, a narrow gap in r²SCAN+rVV10 of a compound of Sb, Te, Hg or Tl can be too wide as well as too narrow.", "With spin–orbit coupling a gap in r²SCAN+rVV10 is usually too narrow, unless the bands are inverted, so it needn't be nearer the real one than the gap without."], "caution": "Some of these results are doubtful; see the notes after them.", "structure": {"cell": {"a": 6.513, "c": 12.954}, "sites": [["Mg", "2a", 0, 0, 0], ["Hg", "4d", 0, 0.5, 0.25], ["Cd", "2b", 0, 0, 0.5], ["Te", "8i", 0.2475, 0.2475, 0.1231]], "relaxed_in": "r²SCAN+rVV10", "starting_structure": "a calculated one from the Alexandria database"}, "values": {"electron_frohlich_coupling": null, "electron_polaron_binding_meV": null, "electron_polaron_mass_m_e": null, "hole_frohlich_coupling": null, "hole_polaron_binding_meV": null, "hole_polaron_mass_m_e": null, "mean_longitudinal_polar_phonon_meV": null}, "ground_state": {"method": "r²SCAN+rVV10", "program": "dft", "energy_above_hull_meV_per_atom": 11, "magnetic_order": "none"}, "notes_on_the_results": {"notes": ["A polar vibration is so soft that the coupling depends on small errors in the forces. The lowest polar one lies at 23 cm⁻¹, and its kinetic energy is 38% Te, 35% Hg and 24% Cd. Adding (2.5 meV)² to the square of each vibration's energy changes the coupling by more than our limit of 8%.", "ε∞ is 8.90 and ε₀ is 14.7, and 1/ε∞ − 1/ε₀, as a mean over directions, is 0.0443. The longitudinal polar modes that screen most lie between 3 and 32 meV. One mean stands for them only roughly. Of all this, only ε∞ counts as a value.", "Electrons, at Γ: the conductivity mass is 0.068, and α uses ⟨√m⟩² = 0.068. Summed over the polar modes, α is 0.41, and with a mean phonon of 13 meV the length √(ħ/2mω) is 66.1 Å. The polaron is bound by 5.2 meV, and its mass is 0.073. None of these numbers for the electrons counts as a value, since they rest on that soft vibration.", "Holes, at Γ: the conductivity mass is 0.41, and α uses ⟨√m⟩² = 0.39, over 2 bands. Summed over the polar modes, α is 0.97, and with a mean phonon of 13 meV the length √(ħ/2mω) is 27.6 Å. The polaron is bound by 12.6 meV, and its mass is 0.51. With the band's anisotropy, the coupling is taken to add to the polaron's mass as α = 1.21 would in a round band. By direction and band, the masses run from about 0.061 to 2.3 or more, so one mass stands for them only roughly. None of these numbers for the holes counts as a value, since they rest on that soft vibration.", "With so narrow a calculated gap, ε∞ and a light band's mass can be far off, and the polarons' values with them."]}, "run_times": {"this_property": ["r²SCAN+rVV10 finite-difference Γ-point phonons with their ground state (8 atoms, 147 k-points): 59 s on 16 vCPUs (AMD EPYC).", "r²SCAN DFPT permittivity and Born charges with their ground state (8 atoms, 147 k-points, 147-point k-mesh for the density and further k-points of its own for the field's response): 44 s on 16 vCPUs (AMD EPYC).", "r²SCAN+rVV10 single point with band energies (8 atoms, 75 k-points, bands at 49 k-points): 13 s on 4 vCPUs (AMD EPYC).", "Together these used 28 vCPU-minutes."]}}